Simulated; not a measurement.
{"formula": "Na2Co(HPO3)2", "space_group": "P2_12_12_1", "property": "altermagnetism and spin splitting", "method": {"name": "r²SCAN+U (U = 2.3 eV on Co)", "program": "dft", "known_error": "Its classing of a given order agreed with a second analysis for all 137 antiferromagnets in our tests, and r²SCAN overstated the largest splitting by 40% in the one metal that we set against photoemission (Yang et al., arXiv:2405.12575)."}, "notes": ["These values belong to the calculated collinear order, which may well not be the real one, and another order would have others.", "In the calculated order, spins are opposed in all of the Co–Co pairs at 5.34 Å and in none at 5.40 Å. The real crystal's pattern can be another.", "The remaining notes are on the crystal's structure and ground state.", "In our tests on oxides, the gap in r²SCAN with a U missed measured ones by 0.5 eV on average, and was about as often too wide as too narrow.", "r²SCAN+U can choose the wrong magnetic order, or give one to a crystal that really has none.", "With a U, an order of the d orbitals can distort a crystal far more than it really does."], "caution": "Some of these results are doubtful; see the notes after them.", "structure": {"cell": {"a": 5.398, "b": 9.114, "c": 12.054}, "sites": [["Na", "4a", 0.2294, 0.0252, 0.4043], ["Na", "4a", 0.2472, 0.4236, 0.2815], ["Co", "4a", 0.2452, 0.1152, 0.1616], ["H", "4a", 0.2408, 0.753, 0.4213], ["H", "4a", 0.2491, 0.7626, 0.0676], ["P", "4a", 0.2348, 0.2501, 0.6838], ["P", "4a", 0.2454, 0.6237, 0.4839], ["O", "4a", 0.0088, 0.5392, 0.4559], ["O", "4a", 0.0178, 0.8203, 0.7943], ["O", "4a", 0.0271, 0.4624, 0.9451], ["O", "4a", 0.0477, 0.6529, 0.2183], ["O", "4a", 0.2403, 0.3305, 0.1055], ["O", "4a", 0.2467, 0.9044, 0.2323]], "relaxed_in": "r²SCAN+U (U = 2.3 eV on Co)", "starting_structure": "a measured one from the Crystallography Open Database"}, "values": {"is_altermagnet": true, "largest_spin_moment_within_a_sphere_μB": 2.64, "wave_type": "d", "mean_splitting_in_the_top_1_eV_of_filled_states_eV": 0.002, "mean_splitting_in_the_bottom_1_eV_of_empty_states_eV": 0.0, "largest_splitting_in_those_filled_states_eV": 0.034, "is_clearly_below_other_sorts_of_order": false, "best_other_order_less_best_altermagnet_meV_per_magnetic_atom": 0.1}, "ground_state": {"method": "r²SCAN+U", "program": "dft", "energy_above_hull_meV_per_atom": 12, "magnetic_order": "antiferromagnetic"}, "notes_on_the_results": {"notes": ["It is an altermagnet, of d-wave type. No translation or inversion takes one spin's atoms to the other's, but a twofold screw rotation does. So the two spins' bands are split, with a sign that changes across two surfaces through Γ. Of the orders that were searched, the best that isn't an altermagnet lies within 0.5 meV per Co of it, which is too close to rank. That compares the best order of each sort on the structure and k-points of the search's rougher runs, and so leaves out what each gains by relaxing. An order that alternates from cell to cell is no altermagnet. For each of the 7 distinct ways to double the cell, the one that is most like this order was also run, with no atom moved from this order's own relaxed structure. The lowest of those, which alternates across the (101) planes, lies within 0.5 meV per Co of it, which is too close to rank. The energy that is given for the best other order counts the lowest of the doubled cells too.", "The splittings leave out spin–orbit coupling, and are between each band and the same band of the other spin at its k-point. A mean splitting is over a mesh of 251 k-points that is skewed to keep off the planes where symmetry allows no splitting. The largest splitting found in the top 1 eV of the filled states is 0.034 eV, between −0.96 and −0.92 eV from the valence top, at a point near k = (0.21, 0.06, 0.21). Bands are paired in order of energy, which understates a splitting where they cross. Here k is in the reciprocal axes of the conventional cell.", "Its class and wave type belong to the distorted crystal, and can be others in space group Pnma, with which the relaxation began.", "The remaining notes are on the crystal's structure and ground state.", "The crystal's relaxation began in space group Pnma with 52 atoms in the primitive cell, and didn't keep that symmetry.", "The lowest calculated mixture of competing phases rests on the fitted energy of Co, with which that metal's compounds are usually off by 0.1 eV for each of its atoms, and seldom by over 0.3. Alloys and other metal-rich compounds of Co are left out in r²SCAN+U, and one of them might lower the mixture."]}, "run_times": {"this_property": ["r²SCAN+U single point with band energies (52 atoms, 60 k-points, bands at 125 k-points, spin-polarised): 3.8 min on 16 vCPUs (AMD EPYC).", "r²SCAN+U single point, 8 runs (spin-polarised): from 48 s (52 atoms, 32 k-points) to 73 s (104 atoms, 16 k-points) on 16 vCPUs, summing to 7.5 min.", "Together these used 3.0 vCPU-hours."]}}